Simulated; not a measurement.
{"formula": "Sr4NTe2", "space_group": "I4/mmm", "property": "orbital make-up of the electronic states", "method": {"name": "r²SCAN+rVV10, with Löwdin's projections of the states", "program": "our DFT code", "known_error": "In our tests on 61 crystals, our DFT code and VASP agreed within 0.05 eV on a centre and 1 point on a share nine times in ten, but another choice of orbitals often changes a share by 10 to 60% of itself, and typically moves a centre by 0.1 eV, or by 0.3 for an early metal's d and 0.7 for a metal's p."}, "notes": ["Our DFT code projects the states on free atoms' orbitals, made orthogonal by Löwdin's method, and our own script averages over energy, so counts and shares are approximate.", "A shell's centre is the mean energy of the middle 80% of its filled states, over all its element's atoms, and its marks are the means around their 10% and 90% points. Its count includes its share of the bonds, so a formally empty shell has one too.", "What a shell has below the lowest energy that is counted, as in the 2s bands of N, O and F, is left out, so its count can be short.", "Energies are from the Fermi level, and states are counted down to −12 eV, or −17 for Te 5s. A shell may have gaps between its marks, so its centre is a mean and needn't be a level. Weight in a distant band can pull a mark far out, and the centre too.", "Densities of states are of both spins, and are converged to about 5%, except beside narrow peaks and in dips. Those at the Fermi level are averaged over about 0.1 eV, so beside a steep edge they take in its tail.", "The rest of the states lies in shells that aren't named, such as most elements' outer s, or in no orbital, as between the atoms. Most metals' empty p shells aren't projected on, so their neighbours' counts and shares take in part of that weight.", "The empty d shell of Sr is projected on for the shares, and not for the counts.", "The d shell of Sr is wide enough to take in part of the neighbours' states, so its weight at the Fermi level can be too high.", "These states are calculated without spin–orbit coupling, which would split Te 5p."], "structure": {"cell": {"a": 5.111, "c": 16.525}, "sites": [["Sr", "4c", 0, 0.5, 0], ["Sr", "4e", 0, 0, 0.1582], ["N", "2a", 0, 0, 0], ["Te", "4e", 0, 0, 0.3598]], "relaxed_in": "r²SCAN+rVV10", "starting_structure": "a calculated one from the Alexandria database"}, "values": {"filled_shells": {"N 2p": {"electrons_per_atom": 4.9, "centre_eV": -3.05, "lower_mark_eV": -3.7, "upper_mark_eV": -2.4}, "Te 5s": {"electrons_per_atom": 1.8, "centre_eV": -12.96, "lower_mark_eV": -13.1, "upper_mark_eV": -12.9}, "Te 5p": {"electrons_per_atom": 5.3, "centre_eV": -4.64, "lower_mark_eV": -5.3, "upper_mark_eV": -4.1}}, "states_at_the_fermi_level_per_eV_per_atom": 0.4, "mean_states_per_eV_per_atom_in_ranges_from_the_fermi_level": {"−1.5 to 0 eV": 0.096, "−0.3 to 0 eV": 0.25, "0 to 0.3 eV": 0.87, "0 to 1.5 eV": 0.99}, "shares_at_the_fermi_level_percent": {"Sr 4d": 78, "Te 5p": 3, "Te 5s": 2, "N 2p": 2, "the rest": 15}, "states_at_the_fermi_level_per_eV_per_atom_of_its_element": {"Sr 4d": 0.55, "N 2p": 0.055, "Te 5s": 0.031, "Te 5p": 0.048}}, "ground_state": {"method": "r²SCAN+rVV10", "program": "our DFT code", "energy_above_hull_meV_per_atom": 102, "magnetic_order": "none"}, "notes_on_the_results": {"notes": ["Within 1.5 eV of the Fermi level the density of states, per eV and atom and averaged over about 0.1 eV, is highest (1.19) at +0.45 eV. Unaveraged, it is under 0.002, as in a gap or a very light band, from about −1.98 to −1.18 eV."]}, "run_times": {"this_property": ["Our DFT code, r²SCAN+rVV10 single point with density of states, 2 runs (7 atoms, 7×7×7 k-mesh, 14×14×14 k-mesh for the density of states): 27 to 34 s each on 16 vCPUs (Intel Xeon).", "Of these, the runs added for the analysis of the shells (methods run: r²SCAN+rVV10) used 9.1 vCPU-minutes.", "Of these, the runs added for the analysis of the Fermi level (methods run: r²SCAN+rVV10) used 7.2 vCPU-minutes.", "A calculation may also rest on runs that weren't added for it."]}}